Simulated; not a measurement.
{"formula": "Os2Al3", "space_group": "I4/mmm", "property": "Bader charges", "method": {"name": "r²SCAN, with Bader's analysis of the density", "program": "our DFT code", "known_error": "In our tests on over 100 crystals, our DFT code's and VASP's mean charges of an element differed by 0.01 e in the median, and by about 0.3 e at most, in perchlorates, where our DFT code's match a calculation with all the electrons."}, "notes": ["Sites are numbered by element in the order of the structure's list, and are given only where an element's atoms differ by 0.05 e or more.", "A Bader charge is not an oxidation state: in a salt it's usually smaller, and in an alloy it also counts how the atoms share the space.", "Our own script averages the atoms' charges, and gives any maximum of the density on a bond between two like atoms of a non-metal or metalloid to those atoms.", "Electrons between the atoms, as in an electride, count as an atom's unless the density has a maximum there.", "The values leave out spin–orbit coupling."], "structure": {"cell": {"a": 3.106, "c": 14.168}, "sites": [["Os", "4e", 0, 0, 0.3933], ["Al", "2a", 0, 0, 0], ["Al", "4e", 0, 0, 0.1958]], "relaxed_in": "r²SCAN", "starting_structure": "a calculated one from the Materials Project"}, "values": {"mean_charges_e": {"Os": -3.19, "Al": 2.13}, "charges_of_unlike_sites_e": {"Al1": 2.17, "Al2": 2.1}, "mean_basin_volumes_Å3": {"Os": 26.9, "Al": 4.8}}, "ground_state": {"method": "r²SCAN", "program": "our DFT code", "energy_above_hull_meV_per_atom": 12, "magnetic_order": "none"}, "notes_on_the_results": {"notes": ["The remaining notes are on the crystal's structure and ground state.", "Spin–orbit coupling takes the ground state's density of states at the Fermi level from 0.29 to 0.36 per eV per atom."]}, "run_times": {"this_property": ["Our DFT code, r²SCAN single point with Bader charges (5 atoms, 1,600 k-points): 10 s on 4 vCPUs (AMD EPYC)."]}}